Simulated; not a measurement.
{"formula": "HfGa3", "space_group": "I4/mmm", "property": "relaxed structure and formation energy", "method": {"name": "r²SCAN", "program": "dft", "known_error": "On alloys and other crystals with few anions or none in our tests, it missed measured formation enthalpies by 0.05 eV per atom and volumes by 1.5% on average. Its competing phases and elements may have used any of our builds. Put on one zero, their energies agreed within 0.13 meV per atom in nine of ten, but about one magnetic run in fifty ended in another state."}, "notes": ["A learned potential took the relaxation's first steps, and DFT finished it. No distortion of lower symmetry was looked for, except any that an order of spins or orbitals brings, so the crystal may be unstable against one.", "The values with spin–orbit coupling rest on a further run, with no atom moved. All the others leave it out.", "The hull is built from a list of measured and predicted phases of these elements, in the same method. Most of those were relaxed by a learned potential and then loosely by DFT, which in a few left the potential's cell as it was.", "In our tests the cohesive energies of 22 transition metals missed by 0.4 eV per atom on average, and a compound carries its elements' errors in proportion.", "The states at the Fermi level are averaged over about 0.1 eV.", "A label such as Ga1 counts that element's sites, in the structure's order.", "A crystal with this formula and space group has been made, but this one began from another, predicted structure, and needn't have the same arrangement of atoms.", "The formation energy is relative to hcp Hf and α-Ga."], "structure": {"cell": {"a": 3.926, "c": 17.338}, "sites": [["Hf", "4e", 0, 0, 0.1191], ["Ga", "4c", 0, 0.5, 0], ["Ga", "4d", 0, 0.5, 0.25], ["Ga", "4e", 0, 0, 0.3771]], "relaxed_in": "r²SCAN", "before_relaxation": {"source": "a calculated one from the Alexandria database", "space_group": "I4/mmm", "cell": {"a": 3.97, "c": 17.481}, "sites": [["Hf", "4e", 0, 0, 0.1193], ["Ga", "4c", 0, 0.5, 0], ["Ga", "4d", 0, 0.5, 0.25], ["Ga", "4e", 0, 0, 0.3764]]}}, "values": {"formation_energy_eV_per_atom": -0.411, "energy_above_hull_meV_per_atom": 0, "cohesive_energy_eV_per_atom": 4.13, "band_gap_eV": 0.0, "states_at_fermi_level_per_eV_per_atom": 0.23, "unenhanced_sommerfeld_coefficient_mJ_per_K2_per_mol_of_atoms": 0.53, "density_g_per_cm3": 9.64, "volume_Å3_per_atom": 16.7, "magnetic_order": "none", "formation_energy_with_spin_orbit_eV_per_atom": -0.409, "band_gap_with_spin_orbit_eV": 0.0, "states_at_fermi_level_with_spin_orbit_per_eV_per_atom": 0.23, "dimensions_of_bonding": 3, "is_polar": false, "nearest_neighbours_Å": {"Ga–Ga": 2.78, "Hf–Ga": 2.78}, "neighbours": {"Hf": "12 Ga (4 at 2.78, 4 at 2.85 and 4 at 3.00 Å) [cuboctahedron]", "Ga1": "8 Ga (4 at 2.78 and 4 at 2.90 Å) and 4 Hf at 2.85 Å [cuboctahedron]", "Ga2": "8 Ga (4 at 2.78 and 4 at 2.95 Å) and 4 Hf at 3.00 Å [cuboctahedron]", "Ga3": "4 Hf at 2.78 Å and 8 Ga (4 at 2.90 and 4 at 2.95 Å) [cuboctahedron]"}, "shortest_distances_of_other_pairs_Å": {"Hf–Hf": 3.93}, "lowest_mixture_of_other_formulas": [{"formula": "HfGa2", "space_group": "I4_1/amd", "share_of_atoms": 0.75, "formation_energy_eV_per_atom": -0.501, "structure_is_from": "the Materials Project"}, {"formula": "Ga", "share_of_atoms": 0.25}], "energy_above_that_mixture_meV_per_atom": -35}, "notes_on_the_results": {"notes": ["Another structure of this formula, a measured one (COD 1522705) in space group I4/mmm too, lies 2 meV per atom below the crystal, which counts as a tie, and has nearly the same volume.", "The relaxed crystal is itself among the listed phases.", "No moments survive from a start with parallel spins."]}, "run_times": {"relaxation_and_ground_state": ["The learned potential PET-MAD, first guess at the structure, which DFT may not use (8 atoms): 9 s on 4 vCPUs (AMD EPYC).", "r²SCAN single point, 4 runs (8 atoms): from 8 s (243 k-points, light settings) to 15 s (675 k-points) on 4 vCPUs (Intel Xeon), summing to 45 s.", "r²SCAN relaxation (8 atoms, 400 k-points, 5 steps): 12 s on 16 vCPUs (Intel Xeon).", "r²SCAN single point with band energies (8 atoms, 400 k-points, bands at 157 k-points): 25 s on 4 vCPUs (Intel Xeon).", "r²SCAN single point with density of states (8 atoms, 144 k-points, 1,152-point k-mesh for the density of states): 16 s on 4 vCPUs (Intel Xeon).", "r²SCAN+SOC single point with density of states (8 atoms, 144 k-points, 1,152-point k-mesh for the density of states): 12 s on 16 vCPUs (Intel Xeon).", "Together these used 13 vCPU-minutes."]}}